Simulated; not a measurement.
{"formula": "Sr3TeS2", "space_group": "P-3m1", "property": "orbital make-up of the electronic states", "method": {"name": "r²SCAN+rVV10, with Löwdin's projections of the states", "program": "our DFT code", "known_error": "In our tests on 61 crystals, our DFT code and VASP agreed within 0.05 eV on a centre and 1 point on a share nine times in ten, but another choice of orbitals often changes a share by 10 to 60% of itself, and typically moves a centre by 0.1 eV, or by 0.3 for an early metal's d and 0.7 for a metal's p."}, "notes": ["Our DFT code projects the states on free atoms' orbitals, made orthogonal by Löwdin's method, and our own script averages over energy, so counts and shares are approximate.", "A shell's centre is the mean energy of the middle 80% of its filled states, over all its element's atoms, and its marks are the means around their 10% and 90% points. Its count includes its share of the bonds, so a formally empty shell has one too.", "Energies are from the valence-band top, and states are counted down to −17 eV. A shell may have gaps between its marks, so its centre is a mean and needn't be a level. Weight in a distant band can pull a mark far out, and the centre too.", "The shares of the highest filled and the lowest empty state are means over any states that are degenerate with them. Those within 0.3 eV can differ, since a flatter band nearby can outweigh that state.", "The rest of the states lies in shells that aren't named, such as most elements' outer s, or in no orbital, as between the atoms. Most metals' empty p shells aren't projected on, so their neighbours' counts and shares take in part of that weight.", "The empty d shell of Sr is projected on for the shares, and not for the counts.", "The d shell of Sr is wide enough to take in part of the neighbours' states, so its weight in the filled states can be too high.", "These states are calculated without spin–orbit coupling, which would split Te 5p.", "The remaining notes are on the crystal's structure and ground state.", "The gap in r²SCAN+rVV10 is typically 20 to 30% too narrow, by our tests.", "With spin–orbit coupling a gap in r²SCAN+rVV10 is usually too narrow, so it needn't be nearer the real one than the gap without."], "structure": {"cell": {"a": 4.396, "c": 10.84}, "sites": [["Sr", "1a", 0, 0, 0], ["Sr", "2d", "1/3", "2/3", 0.3116], ["Te", "1b", 0, 0, 0.5], ["S", "2d", "1/3", "2/3", 0.8441]], "relaxed_in": "r²SCAN+rVV10", "starting_structure": "a calculated one from the Open Quantum Materials Database"}, "values": {"filled_shells": {"Te 5s": {"electrons_per_atom": 1.8, "centre_eV": -9.73, "lower_mark_eV": -9.9, "upper_mark_eV": -9.6}, "Te 5p": {"electrons_per_atom": 5.4, "centre_eV": -1.28, "lower_mark_eV": -2.4, "upper_mark_eV": -0.4}, "S 3p": {"electrons_per_atom": 5.4, "centre_eV": -2.13, "lower_mark_eV": -2.9, "upper_mark_eV": -1.5}}, "shares_within_0.3_eV_of_the_valence_band_top_percent": {"Te 5p": 79, "Sr 4d": 14, "S 3p": 5, "the rest": 1}, "shares_within_0.3_eV_of_the_conduction_band_bottom_percent": {"Sr 4d": 94, "S 3p": 1, "Te 5p": 1, "the rest": 3}, "shares_of_the_highest_filled_state_percent": {"Te 5p": 79, "S 3p": 10, "Sr 4d": 10, "the rest": 1}, "shares_of_the_lowest_empty_state_percent": {"Sr 4d": 97, "the rest": 3}}, "ground_state": {"method": "r²SCAN+rVV10", "program": "our DFT code", "energy_above_hull_meV_per_atom": 37, "magnetic_order": "none"}, "run_times": {"this_property": ["Our DFT code, r²SCAN+rVV10 single point with density of states, 2 runs (6 atoms, 147 k-points, 1,125-point k-mesh for the density of states): 10 to 12 s each on 16 vCPUs (AMD EPYC).", "Of these, the runs added for the analysis of the shells (methods run: r²SCAN+rVV10) used 3.2 vCPU-minutes.", "Of these, the runs added for the analysis of the band edges (methods run: r²SCAN+rVV10) used 2.7 vCPU-minutes.", "A calculation may also rest on runs that weren't added for it."]}}